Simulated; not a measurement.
{"material": "amorphous SiO₂/largely crystalline HfO₂ with an oxide layer of 75% Po and 25% La", "family": "dipole layers between amorphous silica and largely crystalline hafnia", "design": {"dopant": "La", "codopant": "Po", "share": 75}, "added_cations_1e14_per_cm2": {"La": 1.81, "Po": 5.44}, "method": "Learned potentials made this structure. NEP89 quenched the two films, and PET-MAD relaxed them, and then, with every mass set to 25 u, melted the middle of the stack at 5000 K, held it at 3200 K for 4.5 ps, cooled it to 1400 K in 9 ps and then to 100 K, and relaxed it. r²SCAN at 500 eV (PAW, Γ point, dipole correction) then relaxed it for up to 12 steps, towards 0.12 eV/Å. Atoms tagged 0 stayed where the potentials put them, and those tagged 2 moved as one body. The undoped stacks' and crystalline oxides' values were calculated beforehand in the DFT code, with the same PAW files. A threshold shift is the vacuum step of a blank, which is the same stack with a layer of HfO₂, less this stack's.", "check_against_measurements": "This method missed its check: for six elements, differences between mean shifts were 0.32 V off, where 0.25 was allowed and predicting no change gives 0.44. That supports a large change's direction, and not its size. The other quantities are unchecked. No measured shift was compared for Po.", "limits": "There is no silicon channel, gate metal or fixed charge, and the layer was put at the interface by hand. The potentials have no explicit long-range electrostatics. PET-MAD's energies favour large dipoles more than r²SCAN's do, so it probably exaggerates differences between layers. The slab's free faces can set its gap. The melt's height is fixed by an assumed volume for each oxide, which the added thickness mostly repeats.", "note": "This is one small glass. Its step scatters from glass to glass by 0.6 to 1.2 V, depending on the layer, so only the mean of many is a prediction. A state's shares are as the DFT code divides it among the atoms, and another division would give other shares.", "zero_of_the_shifts": "The blank only adds HfO₂ to HfO₂, which should shift nothing, yet its vacuum step lies 0.26 ± 0.05 V from that of the stack with no layer, for an unknown cause. So the zero of these shifts is unsure by about that much, and those from the blank were mostly more negative than the measured ones.", "threshold_shift_of_all_cells_V": {"mean": -0.697, "standard_error": 0.066, "cells": 127, "mean_from_the_stack_with_no_layer": -0.438}, "r2SCAN": {"vacuum_step_hafnia_less_silica_eV": -1.185, "slab_gap_eV": 2.874, "highest_filled_state_shares": {"O": 0.95, "Si": 0.05, "Hf": 0.0, "Po": 0.0, "La": 0.01}, "lowest_empty_state_shares": {"O": 0.5, "Si": 0.01, "Hf": 0.02, "Po": 0.45, "La": 0.01}, "threshold_shift_V": -0.442, "largest_force_left_eV_per_angstrom": 0.518, "dopants": {"La": {"effective_coordination_number": 5.04, "oxygen_bond_angstrom": 2.412, "share_of_its_oxygens_on_Si": 0.31, "share_of_its_oxygens_on_Hf": 0.46}, "Po": {"effective_coordination_number": 3.96, "oxygen_bond_angstrom": 2.118, "share_of_its_oxygens_on_Si": 0.38, "share_of_its_oxygens_on_Hf": 0.43}}, "Si_O_Si_bridges": 43, "oxygens_on_one_Si": 10, "O_O_bonds": 0}, "structure_from_the_learned_potentials": {"cell_angstrom": [10.5, 10.5, 30.0], "elements": "O O O Si O Si Si Si O O O O O O Si O Si Si O O O O O O Si O Si O O Si Si Si O Si O O O Si Si O O O O O O O O Si O O O Si O Si O O O O O O Si O Si O Si O Si O Si O Si O O O O O O O Hf O O O O O O Hf Hf Hf O Hf O Hf O O Hf O O O O O O O O O O Hf O O Hf O O O O Hf O Hf Hf O O O O Hf O Hf O O Hf O O O Hf Hf O O Hf Hf Hf Hf O Hf Hf O O Hf Po O O O Po O Po O Po La O Po O Po La O O O O O O O O", "tags": "10100011111111100111100011000101010111110011101110101110000000100111000011211211212212221111122212121121122211221111222221211221111121222221222111111111111111111111111", "positions_angstrom": [[6.052, 7.23, 11.785], [4.009, 0.845, 5.933], [2.615, 0.416, 12.966], [4.506, 9.771, 6.048], [3.148, 3.468, 6.4], [2.521, 4.906, 6.996], [3.274, 4.803, 9.906], [9.192, 2.948, 9.393], [5.183, 0.147, 12.316], [9.743, 5.17, 11.157], [9.2, 10.083, 13.028], [8.12, 4.666, 15.578], [1.778, 5.116, 10.506], [7.632, 0.884, 11.692], [7.055, 6.686, 12.964], [4.399, 2.02, 8.293], [7.486, 9.611, 6.239], [4.193, 1.935, 9.879], [2.326, 9.088, 15.155], [3.39, 0.662, 10.462], [3.188, 9.811, 18.933], [7.993, 0.663, 6.098], [10.472, 0.589, 6.482], [8.596, 8.468, 5.825], [6.193, 0.529, 11.096], [7.116, 5.597, 10.076], [9.773, 7.464, 6.38], [3.448, 8.718, 5.336], [9.188, 4.302, 8.51], [3.629, 10.31, 11.861], [3.411, 1.947, 6.995], [8.122, 4.811, 11.098], [0.634, 7.739, 5.491], [0.273, 3.068, 13.77], [2.069, 1.305, 7.653], [3.538, 8.751, 11.643], [0.445, 8.378, 12.875], [9.709, 5.025, 15.852], [0.54, 4.168, 11.021], [8.141, 3.263, 10.586], [2.666, 6.396, 6.288], [0.243, 10.16, 8.878], [9.413, 8.679, 10.612], [3.457, 3.285, 10.338], [1.022, 3.576, 12.427], [9.349, 5.873, 6.308], [6.053, 9.866, 9.963], [9.47, 8.652, 12.251], [1.299, 7.839, 10.054], [8.902, 1.745, 8.376], [5.69, 1.927, 10.456], [9.834, 4.478, 7.021], [4.368, 5.767, 10.603], [8.369, 0.974, 13.129], [0.186, 2.915, 10.049], [1.863, 9.152, 7.176], [10.144, 7.732, 7.957], [6.03, 9.548, 5.466], [9.42, 3.087, 6.216], [0.948, 4.583, 7.17], [9.185, 1.55, 6.776], [3.348, 5.159, 8.354], [5.809, 6.535, 10.341], [7.209, 9.273, 7.802], [2.166, 7.961, 6.062], [6.899, 0.653, 17.067], [0.067, 8.562, 9.381], [10.47, 4.461, 14.535], [1.078, 0.036, 7.538], [4.611, 9.432, 7.645], [5.838, 8.989, 8.6], [5.655, 7.423, 8.988], [0.646, 0.757, 20.981], [6.095, 4.538, 17.453], [1.691, 4.279, 24.611], [3.259, 5.744, 13.927], [5.694, 9.6, 19.178], [4.13, 0.77, 24.661], [1.832, 9.588, 20.526], [8.354, 7.847, 20.666], [1.726, 2.532, 22.655], [5.4, 3.872, 14.874], [1.69, 0.779, 24.608], [6.942, 7.773, 24.612], [0.649, 2.527, 18.87], [5.567, 4.273, 23.138], [0.319, 4.276, 23.136], [8.236, 6.022, 24.236], [0.566, 4.176, 20.97], [7.293, 2.496, 20.411], [5.858, 7.746, 21.047], [1.91, 6.047, 20.589], [9.444, 2.208, 13.293], [4.132, 4.272, 24.662], [5.567, 0.771, 23.139], [9.38, 0.775, 24.664], [7.381, 1.052, 14.398], [1.728, 9.524, 22.654], [8.583, 8.623, 18.015], [9.383, 4.274, 24.662], [8.238, 0.582, 20.161], [0.561, 7.851, 21.031], [9.699, 2.527, 22.846], [3.055, 7.672, 20.323], [3.235, 2.407, 18.904], [8.234, 9.522, 24.237], [9.704, 9.527, 22.848], [4.45, 2.522, 22.848], [7.095, 9.466, 20.615], [8.342, 4.251, 20.717], [6.977, 6.024, 22.653], [9.702, 6.024, 22.842], [3.08, 4.496, 20.257], [4.681, 4.171, 18.975], [0.656, 9.235, 18.81], [9.764, 4.245, 19.174], [8.232, 2.524, 24.239], [4.452, 9.521, 22.846], [6.978, 9.518, 22.655], [6.942, 4.276, 24.609], [1.692, 7.772, 24.605], [4.543, 0.794, 19.48], [1.728, 6.02, 22.65], [9.821, 7.617, 19.316], [0.569, 6.017, 19.109], [4.452, 6.022, 22.846], [0.316, 0.777, 23.138], [5.854, 0.803, 21.067], [1.211, 2.117, 14.686], [8.402, 2.763, 18.64], [2.113, 9.51, 17.147], [1.837, 2.469, 20.534], [9.384, 7.772, 24.658], [0.472, 0.078, 16.45], [0.319, 7.773, 23.133], [5.57, 7.771, 23.139], [2.983, 6.021, 24.234], [2.982, 2.523, 24.237], [4.132, 7.771, 24.662], [7.037, 6.018, 20.485], [2.984, 9.52, 24.236], [6.976, 2.522, 22.656], [6.939, 0.772, 24.609], [4.475, 7.963, 18.798], [6.179, 10.048, 15.589], [7.516, 5.148, 12.563], [3.477, 4.232, 17.1], [7.89, 8.948, 15.413], [4.504, 5.671, 15.415], [8.479, 5.995, 18.896], [1.07, 10.35, 14.222], [3.144, 0.822, 20.905], [2.103, 2.605, 17.042], [9.234, 0.566, 17.985], [9.685, 6.645, 16.018], [6.854, 3.198, 16.186], [8.381, 7.604, 12.843], [7.686, 7.295, 16.641], [2.215, 7.115, 12.086], [3.091, 7.735, 17.427], [5.752, 2.419, 19.055], [3.164, 0.813, 16.821], [5.711, 8.328, 16.909], [6.335, 6.725, 14.416], [5.824, 4.271, 20.86], [10.256, 4.237, 17.132], [5.385, 6.165, 19.106]]}, "structure_after_r2SCAN": {"cell_angstrom": [10.5, 10.5, 30.0], "elements": "O O O Si O Si Si Si O O O O O O Si O Si Si O O O O O O Si O Si O O Si Si Si O Si O O O Si Si O O O O O O O O Si O O O Si O Si O O O O O O Si O Si O Si O Si O Si O Si O O O O O O O Hf O O O O O O Hf Hf Hf O Hf O Hf O O Hf O O O O O O O O O O Hf O O Hf O O O O Hf O Hf Hf O O O O Hf O Hf O O Hf O O O Hf Hf O O Hf Hf Hf Hf O Hf Hf O O Hf Po O O O Po O Po O Po La O Po O Po La O O O O O O O O", "tags": "10100011111111100111100011000101010111110011101110101110000000100111000011211211212212221111122212121121122211221111222221211221111121222221222111111111111111111111111", "positions_angstrom": [[6.091, 7.264, 11.754], [4.009, 0.845, 5.933], [2.83, 0.528, 13.141], [4.506, 9.771, 6.048], [3.148, 3.468, 6.4], [2.521, 4.906, 6.996], [3.281, 4.82, 9.908], [9.192, 2.947, 9.385], [5.3, 0.14, 12.313], [9.75, 5.182, 11.118], [9.362, 10.166, 12.9], [8.025, 4.788, 15.539], [1.79, 5.116, 10.519], [7.711, 0.843, 11.564], [7.121, 6.749, 12.926], [4.399, 2.02, 8.293], [7.486, 9.611, 6.239], [4.213, 1.956, 9.881], [2.271, 8.708, 14.838], [3.428, 0.709, 10.542], [3.089, 9.471, 18.539], [7.993, 0.663, 6.098], [10.472, 0.589, 6.482], [8.596, 8.468, 5.825], [6.24, 0.528, 11.042], [7.102, 5.578, 10.057], [9.773, 7.464, 6.38], [3.448, 8.718, 5.336], [9.188, 4.302, 8.51], [3.704, 10.39, 11.952], [3.411, 1.947, 6.995], [8.133, 4.819, 11.073], [0.634, 7.739, 5.491], [0.146, 3.138, 13.734], [2.069, 1.305, 7.653], [3.5, 8.834, 11.784], [0.465, 8.367, 12.796], [9.626, 5.029, 15.81], [0.541, 4.173, 11.001], [8.146, 3.266, 10.586], [2.666, 6.396, 6.288], [0.243, 10.16, 8.878], [9.422, 8.664, 10.541], [3.505, 3.315, 10.353], [0.975, 3.55, 12.412], [9.349, 5.873, 6.308], [6.032, 9.852, 9.955], [9.513, 8.69, 12.155], [1.337, 7.839, 10.049], [8.902, 1.745, 8.376], [5.721, 1.932, 10.44], [9.834, 4.478, 7.021], [4.359, 5.802, 10.614], [8.394, 0.97, 13.017], [0.194, 2.92, 10.027], [1.863, 9.152, 7.176], [10.144, 7.732, 7.957], [6.03, 9.548, 5.466], [9.42, 3.087, 6.216], [0.948, 4.583, 7.17], [9.185, 1.55, 6.776], [3.348, 5.159, 8.354], [5.814, 6.536, 10.333], [7.209, 9.273, 7.802], [2.166, 7.961, 6.062], [6.361, 0.636, 16.756], [0.11, 8.554, 9.352], [10.353, 4.583, 14.414], [1.078, 0.036, 7.538], [4.611, 9.432, 7.645], [5.838, 8.989, 8.6], [5.655, 7.423, 8.988], [0.604, 0.35, 20.626], [6.088, 4.012, 17.247], [1.664, 3.859, 24.278], [3.197, 5.527, 13.902], [5.595, 9.194, 18.913], [4.103, 0.35, 24.328], [1.769, 9.189, 20.198], [8.367, 7.351, 20.491], [1.699, 2.112, 22.322], [5.456, 3.695, 14.633], [1.663, 0.359, 24.275], [6.915, 7.354, 24.279], [0.603, 2.104, 18.513], [5.54, 3.853, 22.805], [0.292, 3.856, 22.803], [8.208, 5.602, 23.903], [0.538, 3.738, 20.64], [7.272, 2.055, 20.151], [5.83, 7.333, 20.681], [1.867, 5.654, 20.271], [9.278, 2.328, 13.253], [4.105, 3.852, 24.329], [5.54, 0.351, 22.806], [9.353, 0.355, 24.331], [7.371, 0.875, 14.247], [1.701, 9.104, 22.321], [8.232, 8.4, 18.165], [9.356, 3.854, 24.328], [8.222, 0.207, 19.886], [0.522, 7.451, 20.686], [9.672, 2.107, 22.513], [2.999, 7.306, 20.014], [3.221, 2.016, 18.568], [8.207, 9.102, 23.904], [9.677, 9.107, 22.515], [4.424, 2.102, 22.515], [7.129, 9.001, 20.219], [8.301, 3.824, 20.444], [6.95, 5.604, 22.32], [9.675, 5.604, 22.51], [3.025, 4.102, 19.94], [4.654, 3.767, 18.719], [0.55, 8.809, 18.471], [9.694, 3.842, 18.921], [8.206, 2.104, 23.906], [4.425, 9.101, 22.513], [6.951, 9.098, 22.322], [6.915, 3.856, 24.276], [1.665, 7.353, 24.272], [4.527, 0.396, 19.196], [1.701, 5.601, 22.316], [9.729, 7.202, 19.016], [0.501, 5.6, 18.837], [4.425, 5.602, 22.513], [0.289, 0.358, 22.805], [5.848, 0.363, 20.754], [0.963, 2.121, 14.678], [8.368, 2.343, 18.342], [1.976, 9.04, 16.848], [1.802, 2.044, 20.203], [9.357, 7.352, 24.325], [0.303, -0.367, 16.12], [0.292, 7.353, 22.8], [5.543, 7.351, 22.806], [2.956, 5.601, 23.901], [2.955, 2.103, 23.904], [4.105, 7.351, 24.329], [7.004, 5.622, 20.188], [2.956, 9.1, 23.903], [6.949, 2.102, 22.323], [6.912, 0.353, 24.276], [4.39, 7.583, 18.52], [6.019, 9.894, 15.276], [7.566, 5.209, 12.543], [3.435, 4.002, 16.796], [7.879, 9.035, 15.542], [4.388, 5.349, 15.413], [8.399, 5.598, 18.625], [1.155, 10.193, 14.077], [3.101, 0.395, 20.59], [1.98, 2.307, 16.766], [9.071, 0.171, 17.658], [9.674, 6.607, 16.234], [6.97, 3.023, 15.83], [8.413, 7.714, 12.803], [7.457, 7.193, 16.427], [2.286, 7.088, 12.135], [2.984, 7.283, 17.135], [5.694, 2.035, 18.891], [2.807, 0.477, 16.336], [5.527, 8.178, 16.59], [6.472, 6.844, 14.389], [5.766, 3.929, 20.559], [10.134, 3.977, 16.89], [5.318, 5.806, 18.704]]}, "run_times": ["melt and quench of 2 cells with the learned potential PET-MAD, 64 runs (167 atoms): 2,121 to 5,614 s each on 4 vCPUs (AMD EPYC, Intel Xeon).", "r²SCAN relaxation, 128 runs (167 atoms): 525 to 2,650 s each on 16 vCPUs (AMD EPYC, Intel Xeon).", "HSE06 single point, 4 runs (167 atoms): 605 to 1,013 s each on 16 vCPUs (AMD EPYC)."]}